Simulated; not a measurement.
{"formula": "Sr4Ge5Si2", "space_group": "P2/m", "property": "relaxed structure and formation energy", "method": {"name": "r²SCAN", "program": "dft", "known_error": "On alloys and other crystals with few anions or none in our tests, it missed measured formation enthalpies by 0.05 eV per atom and volumes by 1.5% on average. Its competing phases and elements may have used any of our builds. Put on one zero, their energies agreed within 0.13 meV per atom in nine of ten, but about one magnetic run in fifty ended in another state."}, "notes": ["A learned potential took the relaxation's first steps, and DFT finished it. No distortion of lower symmetry was looked for, except any that an order of spins or orbitals brings, so the crystal may be unstable against one.", "The hull is built from a list of measured and predicted phases of these elements, in the same method. Most of those were relaxed by a learned potential and then loosely by DFT, which in a few left the potential's cell as it was.", "The states at the Fermi level are averaged over about 0.1 eV.", "A label such as Sr1 counts that element's sites, in the structure's order.", "The formation energy is relative to fcc Sr (ferromagnetic in r²SCAN, unlike the real metal; the moments lower that metal by about 8 meV per Sr atom), diamond Ge and diamond Si.", "Our list of phases has no other structure of this formula, so none was compared."], "structure": {"cell": {"a": 7.244, "b": 4.717, "c": 8.135, "beta": 91.74}, "sites": [["Sr", "2m", 0.2343, 0, 0.3667], ["Sr", "2m", 0.2695, 0, 0.8686], ["Ge", "1b", 0, 0.5, 0], ["Ge", "2n", 0.0851, 0.5, 0.643], ["Ge", "2n", 0.389, 0.5, 0.1209], ["Si", "2n", 0.42, 0.5, 0.6226]], "relaxed_in": "r²SCAN", "before_relaxation": {"source": "a calculated one from the Alexandria database", "space_group": "P2/m", "cell": {"a": 7.262, "b": 4.737, "c": 8.187, "beta": 91.37}, "sites": [["Sr", "2m", 0.2373, 0, 0.3697], ["Sr", "2m", 0.271, 0, 0.8679], ["Ge", "1b", 0, 0.5, 0], ["Ge", "2n", 0.0823, 0.5, 0.6452], ["Ge", "2n", 0.3853, 0.5, 0.1211], ["Si", "2n", 0.4201, 0.5, 0.6232]]}}, "values": {"formation_energy_eV_per_atom": -0.503, "energy_above_hull_meV_per_atom": 56, "cohesive_energy_eV_per_atom": 3.77, "band_gap_eV": 0.0, "states_at_fermi_level_per_eV_per_atom": 0.44, "unenhanced_sommerfeld_coefficient_mJ_per_K2_per_mol_of_atoms": 1.03, "density_g_per_cm3": 4.6, "volume_Å3_per_atom": 25.26, "magnetic_order": "none", "dimensions_of_bonding": 3, "is_polar": false, "nearest_neighbours_Å": {"Si–Si": 2.34, "Ge–Si": 2.44, "Ge–Ge": 2.58, "Sr–Ge": 3.23}, "neighbours": {"Sr1": "6 Ge (2 at 3.30, 2 at 3.31 and 2 at 3.45 Å), 4 Si (2 at 3.40 and 2 at 3.44 Å) and 5 Sr (2 at 4.07, 2 at 4.08 and 1 at 4.12 Å) [2 more Ge at 4.13 Å]", "Sr2": "8 Ge at 3.23 to 3.42 Å, 2 Si at 3.30 Å and 5 Sr at 3.91 to 4.12 Å", "Ge1": "4 Ge (2 at 2.96 and 2 at 2.99 Å) and 4 Sr at 3.26 Å", "Ge2": "1 Si at 2.44 Å, 2 Ge at 2.60 and 2.99 Å and 6 Sr (2 at 3.25, 2 at 3.30 and 2 at 3.45 Å)", "Ge3": "1 Si at 2.47 Å, 2 Ge at 2.58 and 2.96 Å and 6 Sr (2 at 3.23, 2 at 3.31 and 2 at 3.42 Å)", "Si": "1 Si at 2.34 Å, 2 Ge at 2.44 and 2.47 Å and 6 Sr (2 at 3.30, 2 at 3.40 and 2 at 3.44 Å)"}, "lowest_mixture_of_other_formulas": [{"formula": "SrGe2", "space_group": "P-3m1", "share_of_atoms": 0.545, "formation_energy_eV_per_atom": -0.572, "structure_is_from": "the Materials Project"}, {"formula": "SrSi2", "space_group": "P4_132", "share_of_atoms": 0.273, "formation_energy_eV_per_atom": -0.424, "structure_is_from": "the Materials Project"}, {"formula": "SrGe", "space_group": "Cmcm", "share_of_atoms": 0.182, "formation_energy_eV_per_atom": -0.721, "structure_is_from": "the Materials Project"}], "energy_above_that_mixture_meV_per_atom": 56}, "notes_on_the_results": {"notes": ["The relaxed crystal is itself among the listed phases, one from Alexandria.", "No moments survive from a start with parallel spins."]}, "run_times": {"relaxation_and_ground_state": ["The learned potential PET-MAD, first guess at the structure, which DFT may not use (11 atoms): 10 s on 4 vCPUs (Intel Xeon).", "r²SCAN single point, 2 runs (11 atoms): 23 s (120 k-points, light settings) and 41 s (48 k-points, spin-polarised) on 4 vCPUs (Intel Xeon).", "r²SCAN single point, 2 runs (11 atoms): 8 s (324 k-points) and 15 s (120 k-points, spin-polarised, light settings) on 16 vCPUs.", "r²SCAN relaxation (11 atoms, 144 k-points, 5 steps): 8 s on 16 vCPUs (AMD EPYC).", "r²SCAN single point with band energies (11 atoms, 168 k-points, bands at 228 k-points): 8 s on 16 vCPUs (AMD EPYC).", "Together these used 15 vCPU-minutes."]}}